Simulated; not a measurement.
{"formula": "Ca4Au", "space_group": "Fdd2", "property": "Mössbauer parameters", "of": {"nucleus": "197Au"}, "method": {"name": "r²SCAN", "program": "dft", "known_error": "Those of linear gold(I) were 11 to 38% too small, and those of square-planar gold(III) up to 1.9 mm/s off, most of all where the measured one is near zero."}, "notes": ["Spin–orbit coupling is left out, which can move the gradients at and beside Au. In our tests it moved some heavy elements' by next to nothing, and Bi's in Bi₂Se₃ by over half.", "The line was fitted to shifts from −1.47 to +2.45 mm/s, so one outside that range may be further off."], "structure": {"cell": {"a": 13.427, "b": 14.128, "c": 8.104}, "sites": [["Ca", "16b", 0.1221, 0.1661, 0], ["Ca", "16b", 0.1252, 0.1682, 0.496], ["Au", "8a", 0, 0, 0.5029]], "relaxed_in": "r²SCAN", "starting_structure": "a calculated one from the Alexandria database"}, "values": {"sites": {"Au": {"isomer_shift_mm_per_s": null, "quadrupole_splitting_mm_per_s": 0.34, "Vzz_1e21_V_per_m2": 3.18, "asymmetry": 0.19, "Vzz_axis": "at 49° to its shortest bond (to Ca)"}}}, "ground_state": {"method": "r²SCAN", "program": "dft", "energy_above_hull_meV_per_atom": 53, "magnetic_order": null}, "notes_on_the_results": {"notes": ["The parameters are for atoms at rest. Velocities are for the γ ray of 77.3 keV. The splitting has the sign of eQVzz, for the ground level's tabulated quadrupole moment Q of +547 mb (Stone, IAEA, INDC(NDS)-0833, 2021).", "At Au the isomer shift comes out as +8.85 mm/s.", "At Au, a coarser mesh of k-points changes the quadrupole splitting by 0.02 mm/s.", "By Löwdin's projections in the DFT code, Au's d orbitals hold 9.66 electrons, and dxy + dx²−y² − (dxz + dyz)/2 − dz² is 0.00, with z along the axis of Vzz. These counts move charge from anions to cations, so they compare only between sites with like neighbours, and to about 0.03 electron. A positive imbalance makes Vzz more positive, but uneven p orbitals, which aren't counted, often outweigh it.", "The isomer shift is against a source in Pt, from the density at the nucleus by a straight line that is fitted to the measured shifts of 12 sites. It misses those by nearly a fifth of their range, so the shift isn't given as a value."]}, "run_times": {"this_property": ["r²SCAN single point with electric field gradients (10 atoms, 960 k-points): 2.2 min on 4 vCPUs (Intel Xeon).", "r²SCAN single point with electric field gradients on a coarser k-mesh as a check (10 atoms, 8×8×8 k-mesh): 99 s on 4 vCPUs (Intel Xeon).", "r²SCAN single point (10 atoms, 240 k-points): 61 s on 4 vCPUs (AMD EPYC).", "Together these used 20 vCPU-minutes."]}}